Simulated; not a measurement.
{"formula": "TlCu2O4", "space_group": "C2/c", "property": "altermagnetism and spin splitting", "method": {"name": "r²SCAN", "program": "dft", "known_error": "Its classing of a given order agreed with a second analysis for all 137 antiferromagnets in our tests, and r²SCAN overstated the largest splitting by 40% in the one metal that we set against photoemission (Yang et al., arXiv:2405.12575)."}, "notes": ["The remaining notes are on the crystal's structure and ground state.", "r²SCAN can choose the wrong magnetic order, or give one to a crystal that really has none."], "caution": "The crystal's structure or ground state is in some doubt; see the notes after the results.", "structure": {"cell": {"a": 7.847, "b": 9.66, "c": 5.563, "beta": 133.53}, "sites": [["Tl", "4e", 0, 0.3744, 0.25], ["Cu", "4a", 0, 0, 0], ["Cu", "4c", 0.25, 0.25, 0], ["O", "8f", 0.1547, 0.174, 0.1922], ["O", "8f", 0.2126, 0.4208, 0.109]], "relaxed_in": "r²SCAN", "starting_structure": "a calculated one, made by putting other elements into a structure from the Materials Project or the Crystallography Open Database and relaxing it with the learned potential PET-OMat"}, "values": {"is_altermagnet": true, "largest_spin_moment_within_a_sphere_μB": 0.54, "wave_type": "d", "mean_splitting_in_the_top_1_eV_of_filled_states_eV": 0.087, "mean_splitting_in_the_bottom_1_eV_of_empty_states_eV": 0.066, "largest_splitting_in_those_filled_states_eV": 0.343, "is_clearly_below_other_sorts_of_order": true, "best_other_order_less_best_altermagnet_meV_per_magnetic_atom": 2.5}, "ground_state": {"method": "r²SCAN", "program": "dft", "energy_above_hull_meV_per_atom": 0, "magnetic_order": "antiferromagnetic"}, "notes_on_the_results": {"notes": ["In the calculated order, spins are opposed in all of the Cu1–Cu1 pairs at 2.78 Å. An element's sites are numbered as they come in the structure. The real crystal's pattern can be another.", "It is an altermagnet, of d-wave type. No translation or inversion takes one spin's atoms to the other's, but a twofold rotation does. So the two spins' bands are split, with a sign that changes across two surfaces through Γ. Of the orders that were searched, the best that isn't an altermagnet lies 2.5 meV per magnetic atom higher. That compares the best order of each sort on the structure and k-points of the search's rougher runs, and so leaves out what each gains by relaxing. An order that alternates from cell to cell is no altermagnet. For each of the 5 distinct ways to double the cell, the one that is most like this order was also run, with no atom moved from this order's own relaxed structure. The lowest of those, which alternates across the (010) planes, lies 2.5 meV per magnetic atom higher. The energy that is given for the best other order counts the lowest of the doubled cells too.", "The splittings leave out spin–orbit coupling, and are between each band and the same band of the other spin at its k-point. A mean splitting is over a mesh of 1,009 k-points that is skewed to keep off the planes where symmetry allows no splitting. The largest splitting found in the top 1 eV of the filled states is 0.34 eV, between −0.35 and −0.01 eV from the valence top, at the zone-boundary point k = (0.5, 0.5, 0). Bands are paired in order of energy, which understates a splitting where they cross. Here k is in the reciprocal axes of the conventional cell.", "The remaining notes are on the crystal's structure and ground state.", "Without a U, the gap in r²SCAN of a compound with moments on an open d shell can be several times too narrow."]}, "run_times": {"this_property": ["r²SCAN single point with band energies (14 atoms, 245 k-points, bands at 504 k-points, spin-polarised): 52 s on 16 vCPUs (Intel Xeon).", "r²SCAN single point, 6 runs (spin-polarised): from 10 s to 34 s (both of those: 28 atoms, 64 k-points) on 16 vCPUs, summing to 2.0 min.", "Together these used 46 vCPU-minutes."]}}